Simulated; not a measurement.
{"material": "amorphous SiO₂/largely crystalline HfO₂ with an oxide layer of 75% La and 25% Dy", "family": "dipole layers between amorphous silica and largely crystalline hafnia", "design": {"dopant": "La", "codopant": "Dy", "share": 25}, "added_cations_1e14_per_cm2": {"Dy": 1.81, "La": 5.44}, "method": "Learned potentials made this structure. NEP89 quenched the two films, and PET-MAD relaxed them, and then, with every mass set to 25 u, melted the middle of the stack at 5000 K, held it at 3200 K for 4.5 ps, cooled it to 1400 K in 9 ps and then to 100 K, and relaxed it. r²SCAN in our DFT code at 500 eV (PAW, Γ point, dipole correction) then relaxed it for up to 12 steps, towards 0.12 eV/Å. Atoms tagged 0 stayed where the potentials put them, and those tagged 2 moved as one body. The undoped stacks' and crystalline oxides' values were calculated beforehand in our DFT code, with the same PAW files. A threshold shift is the vacuum step of a blank, which is the same stack with a layer of HfO₂, less this stack's. The learned potential is poor for open 4f shells, so it melted Y in place of Dy, and only the DFT relaxation tells the two apart. There Dy is trivalent, with its 4f electrons held in the core, so their levels are left out of the gap.", "check_against_measurements": "This method missed its check: for six elements, differences between mean shifts were 0.32 V off, where 0.25 was allowed and predicting no change gives 0.44. That supports a large change's direction, and not its size. The other quantities are unchecked. Measured with Dy alone, in other stacks: about −0.25 V from a 1 nm cap, of which an unknown share reached the interface (Van Elshocht et al., Journal of Vacuum Science and Technology B 27, 209, 2009).", "limits": "There is no silicon channel, gate metal or fixed charge, and the layer was put at the interface by hand. The potentials have no explicit long-range electrostatics. PET-MAD's energies favour large dipoles more than r²SCAN's do, so it probably exaggerates differences between layers. The slab's free faces can set its gap. The melt's height is fixed by an assumed volume for each oxide, which the added thickness mostly repeats.", "note": "This is one small glass. Its step scatters from glass to glass by 0.6 to 1.2 V, depending on the layer, so only the mean of many is a prediction. A state's shares are as our DFT code divides it among the atoms, and another division would give other shares.", "caution": "Some of these results are doubtful; see the notes after them.", "zero_of_the_shifts": "The blank only adds HfO₂ to HfO₂, which should shift nothing, yet its vacuum step lies 0.26 ± 0.05 V from that of the stack with no layer, for an unknown cause. So the zero of these shifts is unsure by about that much, and those from the blank were mostly more negative than the measured ones.", "threshold_shift_of_all_cells_V": {"mean": -0.62, "standard_error": 0.06, "cells": 127, "mean_from_the_stack_with_no_layer": -0.359}, "r2SCAN": {"vacuum_step_hafnia_less_silica_eV": -0.778, "slab_gap_eV": 4.041, "highest_filled_state_shares": {"Si": 0.0, "O": 0.93, "Hf": 0.01, "La": 0.05, "Dy": 0.0}, "lowest_empty_state_shares": {"Si": 0.0, "O": 0.4, "Hf": 0.58, "La": 0.02, "Dy": 0.0}, "threshold_shift_V": -0.615, "largest_force_left_eV_per_angstrom": 0.116, "dopants": {"Dy": {"effective_coordination_number": 5.45, "oxygen_bond_angstrom": 2.287, "share_of_its_oxygens_on_Si": 0.33, "share_of_its_oxygens_on_Hf": 0.58}, "La": {"effective_coordination_number": 5.09, "oxygen_bond_angstrom": 2.412, "share_of_its_oxygens_on_Si": 0.24, "share_of_its_oxygens_on_Hf": 0.72}}, "Si_O_Si_bridges": 45, "oxygens_on_one_Si": 6, "O_O_bonds": 0}, "structure_from_the_learned_potentials": {"cell_angstrom": [10.5, 10.5, 29.0], "elements": "Si O O O O O O O O O Si Si O Si O O O O O Si O O Si Si Si O O Si O O O O O Si Si Si Si O O O Si O Si O O Si O Si O O O O O O O Si Si O O Si O Si Si O O Si O O O O O Si Hf Hf O Hf Hf O O O Hf O Hf O O O O O O O O O O O Hf Hf O O O O O O O O O O O Hf O O O Hf O Hf Hf O Hf O O Hf O Hf Hf O O Hf O O Hf O O Hf Hf O Hf O O O Hf O Hf O O Hf O La La O O O O O O O O Dy O O La La La La Dy O", "tags": "01001000000011111010000110011010001111010101011010101011001001100001111011121212221222222221112211222112122112121211121212221112211121211112122111111111111111111111", "positions_angstrom": [[1.001, 0.464, 6.132], [0.869, 9.243, 9.822], [0.733, 9.462, 5.506], [10.414, 1.648, 5.791], [2.842, 8.763, 11.702], [9.079, 9.995, 8.469], [3.467, 5.588, 7.344], [7.79, 6.24, 5.144], [2.524, 7.428, 5.519], [0.857, 7.606, 7.457], [3.625, 1.691, 6.596], [9.263, 5.832, 5.727], [9.043, 0.806, 12.535], [4.339, 9.372, 11.626], [6.276, 1.791, 12.679], [7.683, 3.939, 12.209], [7.288, 6.495, 11.497], [1.061, 4.887, 7.694], [0.998, 10.458, 12.159], [0.24, 6.236, 8.087], [2.949, 3.075, 7.082], [9.174, 3.035, 7.824], [0.988, 7.881, 5.855], [8.178, 5.178, 11.247], [3.964, 3.22, 10.579], [4.939, 6.402, 5.196], [7.831, 2.153, 5.766], [10.347, 1.168, 11.711], [0.321, 6.334, 9.691], [4.55, 7.909, 7.276], [4.683, 1.916, 9.91], [6.599, 3.22, 7.824], [0.977, 0.293, 7.738], [2.572, 4.368, 7.957], [6.631, 2.87, 11.491], [0.062, 10.406, 9.006], [0.496, 6.208, 11.296], [7.445, 8.93, 10.304], [10.41, 6.859, 5.134], [5.456, 8.247, 11.955], [3.802, 6.824, 6.311], [7.455, 2.431, 10.123], [9.294, 2.764, 6.2], [8.196, 4.765, 9.66], [5.089, 1.95, 5.928], [6.498, 7.709, 10.833], [3.095, 4.069, 9.475], [7.906, 3.385, 8.801], [4.438, 1.616, 14.763], [3.947, 0.714, 7.829], [4.419, 10.421, 12.876], [9.305, 6.053, 7.351], [10.345, 1.085, 10.076], [6.349, 5.993, 7.306], [3.074, 2.834, 11.836], [5.522, 0.824, 13.864], [7.565, 9.588, 8.8], [6.233, 4.165, 5.369], [0.478, 7.746, 11.915], [6.339, 5.727, 5.699], [6.504, 0.295, 8.574], [4.958, 0.584, 9.072], [1.276, 9.053, 11.37], [2.498, 0.951, 5.684], [7.126, 8.416, 7.781], [6.422, 2.822, 6.237], [9.533, 4.225, 5.474], [9.597, 5.604, 11.866], [5.645, 7.146, 9.58], [5.374, 3.879, 11.143], [4.573, 9.899, 10.119], [5.906, 7.376, 8.011], [1.897, 3.1, 19.696], [9.005, 3.27, 19.757], [0.158, 4.578, 20.22], [8.851, 7.307, 23.437], [8.817, 8.57, 19.606], [1.847, 8.561, 21.853], [3.635, 9.393, 19.988], [1.85, 0.587, 22.047], [3.6, 9.974, 22.336], [5.35, 8.562, 21.855], [0.11, 5.971, 18.5], [0.103, 6.157, 23.86], [3.6, 3.35, 23.808], [8.85, 5.835, 22.051], [0.1, 8.597, 23.809], [5.348, 3.311, 21.851], [7.096, 3.349, 23.807], [7.099, 8.6, 23.812], [3.601, 0.91, 23.861], [2.16, 7.085, 18.622], [6.424, 5.78, 16.704], [0.604, 6.499, 16.57], [3.6, 4.722, 22.336], [0.1, 9.972, 22.339], [1.379, 1.853, 14.365], [9.84, 1.504, 16.468], [0.101, 3.349, 23.806], [7.099, 0.91, 23.866], [1.85, 3.312, 21.851], [3.642, 6.718, 16.433], [10.475, 4.302, 14.397], [3.601, 6.16, 23.864], [5.812, 9.283, 17.811], [8.849, 8.562, 21.855], [5.352, 0.586, 22.047], [7.292, 5.813, 18.452], [1.455, 9.544, 17.929], [5.349, 5.836, 22.048], [0.031, 7.368, 19.948], [7.1, 9.972, 22.341], [0.057, 9.888, 20.169], [1.852, 7.307, 23.435], [5.618, 8.51, 19.7], [3.59, 4.534, 20.162], [5.134, 3.092, 19.627], [8.849, 0.585, 22.052], [7.138, 9.754, 20.25], [5.351, 2.057, 23.435], [5.133, 6.647, 18.998], [8.85, 2.058, 23.436], [5.35, 7.307, 23.437], [7.098, 6.161, 23.861], [4.539, 3.917, 17.791], [2.078, 8.058, 16.485], [0.179, 2.052, 19.85], [0.101, 0.91, 23.862], [1.851, 2.059, 23.434], [8.934, 9.776, 17.982], [1.196, 8.604, 14.799], [3.624, 5.696, 18.198], [7.099, 4.723, 22.336], [1.755, 4.54, 18.207], [0.101, 4.723, 22.336], [8.845, 7.061, 18.086], [1.782, 1.799, 17.931], [5.724, 1.642, 18.381], [10.385, 0.708, 18.252], [1.853, 5.837, 22.044], [1.743, 3.641, 13.12], [3.596, 8.601, 23.806], [8.849, 3.311, 21.852], [1.656, 8.639, 19.777], [9.043, 4.567, 18.192], [9.026, 2.327, 14.257], [6.015, 8.015, 15.741], [8.494, 1.699, 18.764], [7.024, 4.223, 19.949], [7.112, 2.524, 15.634], [3.415, 9.558, 15.971], [1.654, 5.368, 11.968], [3.541, 1.917, 19.911], [7.943, 7.449, 14.872], [7.256, 7.249, 19.945], [2.397, 0.018, 14.235], [6.447, 10.353, 14.755], [0.245, 2.666, 12.092], [1.197, 3.379, 16.198], [5.253, 3.825, 15.531], [3.756, 0.425, 17.925], [9.93, 6.799, 14.519], [7.354, 0.805, 17.148], [2.898, 4.104, 14.724]]}, "structure_after_r2SCAN": {"cell_angstrom": [10.5, 10.5, 29.0], "elements": "Si O O O O O O O O O Si Si O Si O O O O O Si O O Si Si Si O O Si O O O O O Si Si Si Si O O O Si O Si O O Si O Si O O O O O O O Si Si O O Si O Si Si O O Si O O O O O Si Hf Hf O Hf Hf O O O Hf O Hf O O O O O O O O O O O Hf Hf O O O O O O O O O O O Hf O O O Hf O Hf Hf O Hf O O Hf O Hf Hf O O Hf O O Hf O O Hf Hf O Hf O O O Hf O Hf O O Hf O La La O O O O O O O O Dy O O La La La La Dy O", "tags": "01001000000011111010000110011010001111010101011010101011001001100001111011121212221222222221112211222112122112121211121212221112211121211112122111111111111111111111", "positions_angstrom": [[1.001, 0.464, 6.132], [0.896, 9.353, 9.835], [0.733, 9.462, 5.506], [10.414, 1.648, 5.791], [2.83, 8.956, 11.77], [9.079, 9.995, 8.469], [3.467, 5.588, 7.344], [7.79, 6.24, 5.144], [2.524, 7.428, 5.519], [0.857, 7.606, 7.457], [3.625, 1.691, 6.596], [9.263, 5.832, 5.727], [9.087, 1.067, 12.456], [4.35, 9.495, 11.649], [6.281, 1.95, 12.569], [7.71, 4.059, 12.129], [7.233, 6.542, 11.484], [1.061, 4.887, 7.694], [1.031, 10.731, 12.042], [0.24, 6.236, 8.087], [2.949, 3.075, 7.082], [9.174, 3.035, 7.824], [0.988, 7.881, 5.855], [8.196, 5.296, 11.174], [4.002, 3.267, 10.539], [4.939, 6.402, 5.196], [7.831, 2.153, 5.766], [10.357, 1.412, 11.581], [0.249, 6.488, 9.651], [4.55, 7.909, 7.276], [4.713, 1.964, 9.872], [6.599, 3.22, 7.824], [0.977, 0.293, 7.738], [2.572, 4.368, 7.957], [6.66, 2.995, 11.412], [0.046, 10.457, 8.995], [0.48, 6.418, 11.236], [7.43, 8.959, 10.31], [10.41, 6.859, 5.134], [5.415, 8.317, 11.968], [3.802, 6.824, 6.311], [7.491, 2.451, 10.104], [9.294, 2.764, 6.2], [8.186, 4.809, 9.61], [5.089, 1.95, 5.928], [6.449, 7.767, 10.841], [3.091, 4.089, 9.462], [7.906, 3.385, 8.801], [4.416, 1.952, 14.609], [3.947, 0.714, 7.829], [4.502, 10.597, 12.837], [9.305, 6.053, 7.351], [10.303, 1.21, 9.962], [6.349, 5.993, 7.306], [3.134, 2.905, 11.815], [5.532, 1.125, 13.793], [7.565, 9.588, 8.8], [6.233, 4.165, 5.369], [0.444, 7.945, 11.901], [6.339, 5.727, 5.699], [6.504, 0.295, 8.574], [4.968, 0.61, 9.064], [1.281, 9.254, 11.394], [2.498, 0.951, 5.684], [7.126, 8.416, 7.781], [6.422, 2.822, 6.237], [9.533, 4.225, 5.474], [9.59, 5.795, 11.783], [5.619, 7.186, 9.58], [5.41, 3.988, 11.015], [4.574, 9.945, 10.122], [5.906, 7.376, 8.011], [1.935, 3.761, 19.397], [9.017, 3.925, 19.426], [0.164, 5.276, 19.899], [8.885, 8.044, 23.094], [8.84, 9.223, 19.297], [1.881, 9.298, 21.509], [3.669, 10.071, 19.627], [1.884, 1.323, 21.704], [3.634, 10.71, 21.993], [5.383, 9.298, 21.511], [0.118, 6.618, 18.224], [0.137, 6.894, 23.517], [3.634, 4.087, 23.464], [8.884, 6.571, 21.708], [0.134, 9.334, 23.466], [5.382, 4.047, 21.508], [7.13, 4.086, 23.464], [7.133, 9.336, 23.469], [3.635, 1.647, 23.518], [2.206, 7.736, 18.312], [6.432, 6.238, 16.422], [0.614, 7.054, 16.276], [3.634, 5.459, 21.993], [0.134, 10.708, 21.996], [1.357, 2.297, 14.214], [9.89, 2.185, 16.239], [0.134, 4.085, 23.462], [7.133, 1.646, 23.522], [1.884, 4.048, 21.508], [3.603, 7.234, 16.084], [10.549, 4.739, 14.11], [3.634, 6.896, 23.52], [5.846, 9.969, 17.519], [8.883, 9.298, 21.511], [5.386, 1.322, 21.704], [7.315, 6.458, 18.154], [1.472, 10.183, 17.592], [5.383, 6.573, 21.704], [0.066, 8.058, 19.625], [7.133, 10.709, 21.998], [0.097, 10.58, 19.842], [1.885, 8.043, 23.091], [5.647, 9.182, 19.382], [3.645, 5.237, 19.835], [5.152, 3.733, 19.312], [8.883, 1.322, 21.708], [7.17, 10.446, 19.896], [5.384, 2.794, 23.091], [5.192, 7.357, 18.55], [8.884, 2.794, 23.093], [5.383, 8.044, 23.094], [7.132, 6.897, 23.518], [4.454, 4.491, 17.492], [2.072, 8.623, 16.202], [0.203, 2.753, 19.558], [0.134, 1.646, 23.518], [1.885, 2.795, 23.091], [9.0, 10.401, 17.665], [1.165, 9.186, 14.548], [3.652, 6.321, 17.887], [7.132, 5.46, 21.993], [1.774, 5.207, 17.934], [0.135, 5.459, 21.992], [8.857, 7.705, 17.776], [1.815, 2.436, 17.676], [5.736, 2.305, 18.048], [10.415, 1.369, 17.992], [1.886, 6.573, 21.701], [1.764, 3.947, 12.927], [3.63, 9.337, 23.463], [8.883, 4.048, 21.509], [1.689, 9.315, 19.437], [9.076, 5.209, 17.865], [9.102, 2.738, 14.073], [5.883, 8.514, 15.515], [8.512, 2.321, 18.498], [7.039, 4.899, 19.608], [7.108, 2.956, 15.341], [3.475, 10.016, 15.709], [1.74, 5.63, 11.743], [3.578, 2.585, 19.637], [7.817, 7.967, 14.553], [7.271, 7.912, 19.651], [2.434, 0.516, 13.998], [6.492, 10.756, 14.721], [0.287, 2.927, 11.848], [1.229, 4.026, 15.969], [5.299, 4.282, 15.297], [3.774, 1.064, 17.573], [9.821, 7.381, 14.336], [7.34, 1.304, 16.933], [2.976, 4.495, 14.451]]}, "notes_on_the_results": {"known_limit": "Where our DFT code holds a lanthanide's 4f shell in the core, it uses pslibrary's PAW files with an added f projector. That projector was set by agreement with VASP, so a repeat in VASP isn't wholly independent. "}, "run_times": ["melt and quench of 2 cells with the learned potential PET-MAD, 64 runs (164 atoms): 2,838 to 6,521 s each on 4 vCPUs (AMD EPYC, Intel Xeon).", "r²SCAN relaxation in our DFT code, 127 runs (164 atoms): 148 to 838 s each on 16 vCPUs (AMD EPYC, Intel Xeon).", "HSE06 single point in our DFT code, 4 runs (164 atoms): 502 to 893 s each on 16 vCPUs (AMD EPYC, Intel Xeon)."]}